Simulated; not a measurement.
{"formula": "Ca2Ru12P7", "space_group": "P-6", "property": "orbital make-up of the electronic states", "method": {"name": "r²SCAN, with Löwdin's projections of the states", "program": "our DFT code", "known_error": "In our tests on 61 crystals, our DFT code and VASP agreed within 0.05 eV on a centre and 1 point on a share nine times in ten, but another choice of orbitals often changes a share by 10 to 60% of itself, and typically moves a centre by 0.1 eV, or by 0.3 for an early metal's d and 0.7 for a metal's p."}, "notes": ["Our DFT code projects the states on free atoms' orbitals, made orthogonal by Löwdin's method, and our own script averages over energy, so counts and shares are approximate.", "A shell's centre is the mean energy of the middle 80% of its filled states, over all its element's atoms, and its marks are the means around their 10% and 90% points. Its count includes its share of the bonds, so a formally empty shell has one too.", "Energies are from the Fermi level, and states are counted down to −12 eV, or −17 for P 3p. A shell may have gaps between its marks, so its centre is a mean and needn't be a level. Weight in a distant band can pull a mark far out, and the centre too.", "Densities of states are of both spins, and are converged to about 5%, except beside narrow peaks and in dips. Those at the Fermi level are averaged over about 0.1 eV, so beside a steep edge they take in its tail.", "The rest of the states lies in shells that aren't named, such as most elements' outer s, or in no orbital, as between the atoms. Most metals' empty p shells aren't projected on, so their neighbours' counts and shares take in part of that weight.", "The empty d shell of Ca is projected on for the shares, and not for the counts.", "The d shell of Ca is wide enough to take in part of the neighbours' states, so its weight at the Fermi level can be too high."], "values": {"filled_shells": {"Ru 4d": {"electrons_per_atom": 7.4, "centre_eV": -2.72, "lower_mark_eV": -5.9, "upper_mark_eV": -0.6}, "P 3p": {"electrons_per_atom": 3.4, "centre_eV": -5.14, "lower_mark_eV": -6.8, "upper_mark_eV": -2.1}}, "states_at_the_fermi_level_per_eV_per_atom": 0.49, "mean_states_per_eV_per_atom_in_ranges_from_the_fermi_level": {"−1.5 to 0 eV": 0.99, "−0.3 to 0 eV": 0.71, "0 to 0.3 eV": 0.44, "0 to 1.5 eV": 0.47}, "shares_at_the_fermi_level_percent": {"Ru 4d": 78, "P 3p": 8, "Ca 3d": 5, "the rest": 8}, "states_at_the_fermi_level_per_eV_per_atom_of_its_element": {"Ca 3d": 0.25, "Ru 4d": 0.67, "P 3p": 0.12}}, "structure": {"cell": {"a": 9.364, "c": 3.932}, "sites": [["Ca", "1a", 0, 0, 0], ["Ca", "1d", "1/3", "2/3", 0.5], ["Ru", "3j", 0.0885, 0.3967, 0], ["Ru", "3j", 0.3963, 0.2248, 0], ["Ru", "3k", 0.0592, 0.7729, 0.5], ["Ru", "3k", 0.5467, 0.1291, 0.5], ["P", "1e", "2/3", "1/3", 0], ["P", "3j", 0.0903, 0.6439, 0], ["P", "3k", 0.2692, 0.0496, 0.5]], "relaxed_in": "r²SCAN", "starting_structure": "a calculated one from the Alexandria database"}, "ground_state": {"method": "r²SCAN", "program": "our DFT code", "energy_above_hull_meV_per_atom": 0, "magnetic_order": "none"}, "notes_on_the_results": {"notes": ["Within 1.5 eV of the Fermi level the density of states, per eV and atom and averaged over about 0.1 eV, is highest (1.29) at −1.45 eV. Within 1.5 eV of the Fermi level it is lowest (0.25) at +0.50 eV."]}, "run_times": {"this_property": ["Our DFT code, r²SCAN single point with density of states, 2 runs (21 atoms, 225 k-points, 1,088-point k-mesh for the density of states): 66 to 84 s each on 16 vCPUs (AMD EPYC).", "Of these, the runs added for the analysis of the shells (methods run: r²SCAN) used 18 vCPU-minutes.", "Of these, the runs added for the analysis of the Fermi level (methods run: r²SCAN) used 22 vCPU-minutes.", "A calculation may also rest on runs that weren't added for it."]}}